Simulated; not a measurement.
{"formula": "Sc4GaAlO", "space_group": "Cmcm", "property": "plasma frequency and Fermi velocity", "method": {"name": "r²SCAN", "program": "The DFT code and BoltzTraP2 26.3.1", "known_error": "In our tests on 28 metals, its plasma frequencies missed the measured ones by 13% in the median and were mostly too high, most of all in the magnets Fe and FeSn, at 1.7 and 2.6 times the measured."}, "notes": ["BoltzTraP2 interpolated the bands from 375 irreducible k-points. The sums over the Fermi surface are at 300 K, without spin–orbit coupling. The plasma frequency is Drude's, unscreened. All electrons are taken to have one mean free path λ, which isn't calculated. Correlations that make electrons heavier are left out."], "caution": "Some of these results are doubtful; see the notes after them.", "values": {"plasma_frequency_eV": 1.26, "rms_fermi_velocity_1e5_m_per_s": 2.46, "resistivity_times_mean_free_path_1e-16_ohm_m2": 83.3, "lowest_plasma_frequency_eV": 1.07, "highest_plasma_frequency_eV": 1.5, "resistivity_times_mean_free_path_along_best_axis_1e-16_ohm_m2": 64.2, "resistivity_times_mean_free_path_along_worst_axis_1e-16_ohm_m2": 106}, "structure": {"cell": {"a": 5.985, "b": 14.797, "c": 5.985}, "sites": [["Sc", "4c", 0, 0.0816, 0.25], ["Sc", "4c", 0, 0.4121, 0.25], ["Sc", "8d", 0.25, 0.25, 0], ["Ga", "4c", 0, 0.8859, 0.25], ["Al", "4c", 0, 0.61, 0.25], ["O", "4c", 0, 0.2503, 0.25]], "relaxed_in": "r²SCAN", "starting_structure": "a calculated one from the Alexandria database"}, "ground_state": {"method": "r²SCAN", "program": "dft", "energy_above_hull_meV_per_atom": 87, "magnetic_order": "none"}, "notes_on_the_results": {"notes": ["The plasma frequency is 1.50 eV along b, 1.17 along a and 1.07 along c, with a root mean square of 1.26. On their own k-mesh, these sums have 0.19 states per eV and atom at the Fermi level.", "The resistivity times λ is 64.2 × 10⁻¹⁶ Ω m² along b, 91.1 along a and 106 along c, with a harmonic mean of 83.3.", "In this method it has few carriers, whose number rests on a slight overlap of the bands, so these figures are only rough."]}, "run_times": {"this_property": ["r²SCAN single point with band energies, 5 runs (14 atoms, 160 k-points): from 7 s (bands at 62 k-points) to 43 s (bands at 320 k-points) on 16 vCPUs, summing to 1.8 min.", "BoltzTraP2, band interpolation and Boltzmann transport, 3 runs (14 atoms, 6 bands): from 2 s (62 irreducible k-points) to 3 s (375 irreducible k-points) on 4 vCPUs (AMD EPYC), summing to 7 s.", "Together these used 29 vCPU-minutes."]}}